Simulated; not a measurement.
{"formula": "AgIn5Se8", "space_group": "P-42m", "property": "point defect", "of": {"defect": "In vacancy", "site": ["In", "1b", 0.5, 0.5, 0.5]}, "method": {"name": "HSE06 supercell at one k-point, with the atoms held where r²SCAN+rVV10 left them after a search in PBEsol, and corrected for its size", "program": "VASP 6.6.1, with our DFT code for the band gap and the permittivities, and pydefect 0.10.1 for the correction", "known_error": "This sort of defect wasn't checked systematically, but donors' levels deeper than 0.1 eV were 0.3 eV from measured ones on average, and anion vacancies' 0.5 eV; it binds localised holes less deeply than our study in r²SCAN, by up to 2 eV in the widest gaps."}, "notes": ["Charges from +1 to −3 were calculated, in a supercell of 56 atoms whose images lie 11.6 Å apart. There, at one mean-value k-point, away from Γ, VASP relaxed 18 defect structures with PBEsol, and then, with r²SCAN+rVV10, the best at each charge that the defect held. A relaxation stops, often at its first step in the second functional, once it is predicted to gain under 4 meV more in the first or 8 meV in the second, and that gain is counted. One that runs out of steps may have up to 50 meV left. The size correction (after Kumagai and Oba) uses a static permittivity of 10.4 to 11.5 by axis. Of two sites it is on the one that is lowest at a charge of −3, by 0.99 eV in PBEsol. Its other charges were started only there, and on another site its levels may differ.", "Only the nearest neighbours are listed, so longer bonds may be left out.", "The remaining notes are on the crystal's structure and ground state.", "A real form can lie above another if it is made at high pressure or temperature. DFT can also misrank two forms, as r²SCAN puts rutile above anatase, and hcp Co above bcc.", "r²SCAN+rVV10 puts Cu's and Ag's filled d levels too high, so such a compound's gap is typically 0.6 to 1.1 eV too narrow, and can close."], "caution": "Some of these results are doubtful; see the notes after them.", "values": {"host_band_gap_eV": 1.18, "stable_charges": [0, -1, -3], "further_charges_may_be_stable": true, "transition_levels": [{"charges": "0/-1", "above_valence_band_eV": null, "below_conduction_band_eV": null}, {"charges": "-1/-3", "above_valence_band_eV": 0.89, "below_conduction_band_eV": 0.29}]}, "structure": {"cell": {"a": 5.799, "c": 11.761}, "sites": [["Ag", "1a", 0, 0, 0], ["In", "1b", 0.5, 0.5, 0.5], ["In", "4m", 0, 0.5, 0.2453], ["Se", "4n", 0.225, 0.225, 0.3883], ["Se", "4n", 0.2754, 0.2754, 0.8836]], "relaxed_in": "r²SCAN+rVV10", "starting_structure": "a measured one from the Crystallography Open Database"}, "ground_state": {"method": "r²SCAN+rVV10", "program": "our DFT code", "energy_above_hull_meV_per_atom": 6, "magnetic_order": "none"}, "notes_on_the_results": {"notes": ["VASP then ran HSE06 on four of the defect's structures and on the perfect cell, with the atoms held. Those are the states that were stable in r²SCAN or might become so, and the hybrid hasn't tested any other charge. The valence-band top is the perfect cell's highest level, moved by r²SCAN's step from its k-point to the true top, and the gap of 1.2 eV is HSE06's by our DFT code.", "As the Fermi level rises through the gap, the defect's charge goes from 0 to −1, then −3. (0/−1) isn't settled: at a charge of 0, its hole might trap itself in so polar a crystal, and no distortion that would trap it was calculated. Whatever that state's energy, the charges +1 and −1 cross 0.02 eV above the valence-band top and 1.16 eV below the conduction-band bottom, so the acceptor level is at least that deep. (−1/−3) lies 0.89 eV above the valence-band top and 0.29 eV below the conduction-band bottom. It takes more than one electron at once, but there the charge −2 lies 0.06 eV higher, so near that a negative U isn't shown. It isn't known whether the defect can turn positive.", "Counting from the valence-band top, the study from r²SCAN+rVV10's energies, in the same gap, has (0/−1) not settled; (−1/−2) at 0.68 eV; (−2/−3) at 0.87 eV. That study's energy at a charge of −2 isn't plain r²SCAN's, whose self-interaction tends to spread a carrier. The trapped hole's energy is taken from its orbital, as calculated in the same structure without that carrier.", "At a charge of −3, its 4 nearest Se (at first 2.61 Å away) move about 0.1 Å inwards. At a charge of −1, one Se atom nearby moves 1.1 Å towards the site, and then has 1 Se at 2.40 Å and 2 In at 2.76 Å, while one other Se atom moves 1.0 Å towards the site.", "With self-interaction taken out, the study in r²SCAN traps a hole 0.87 eV from the valence-band top, at a charge of −2. Methods can differ by half an eV or more on such a carrier, even on one structure.", "At a charge of −1 or above, the vacancy's holes can bond the anions around it in many ways. So further starting structures brought those anions together, or moved one towards the empty site. The most promising new structures, if any, were also relaxed in r²SCAN+rVV10, and count where it finds them clearly lower. A still lower one isn't ruled out. That near the conduction-band bottom, and at so high a charge, (−1/−3) may not lie in the gap at all, given the error of the correction for the cell's size.", "The study in r²SCAN has these doubts, which the hybrid hasn't tested. With the Fermi level at the conduction-band bottom, Ag on In's site and a distant vacancy of Ag together cost 0.6 eV less, so there this vacancy may turn into such a pair.", "The remaining notes are on the crystal's structure and ground state.", "The crystal lies 6 meV per atom above another structure of this formula, one built by analogy with a form of AgIn₅S₈, in space group F-43m."]}, "run_times": {"this_property": ["Our DFT code, r²SCAN single point, 2 runs (14 atoms): 17 s (32 k-points) and 29 s (100 k-points) on 4 vCPUs (AMD EPYC).", "Our DFT code, r²SCAN single point with band energies (14 atoms, 64 k-points, bands at 59 k-points): 21 s on 16 vCPUs (AMD EPYC).", "Our DFT code, r²SCAN single point with band energies (14 atoms, 64 k-points, bands at 14 k-points): 31 s on 4 vCPUs (AMD EPYC).", "Our DFT code, HSE06 single point with band energies (14 atoms, 75 k-points, bands at 2 k-points): 4.1 min on 16 vCPUs (AMD EPYC).", "Our DFT code, r²SCAN single point with band energies (14 atoms, 75 k-points, bands at 4 k-points): 15 s on 4 vCPUs (AMD EPYC).", "Our DFT code, r²SCAN DFPT Γ-point phonons, permittivity and Born charges with their ground state (14 atoms, 100 k-points, 405-point k-mesh for the density and further k-points of its own for the field's response): 4.1 min on 16 vCPUs (AMD EPYC).", "pydefect, finite-size charge corrections, 27 runs: 2 to 6 s each on 4 vCPUs (AMD EPYC), summing to 72 s.", "Its runs, timed or not, include those on the perfect crystal, and the semilocal search for the defect's structures."]}}